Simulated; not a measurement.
{"material": "amorphous SiO₂/largely crystalline HfO₂ with an oxide layer of 75% Ag and 25% Ti", "family": "dipole layers between amorphous silica and largely crystalline hafnia", "design": {"dopant": "Ag", "codopant": "Ti", "share": 25}, "added_cations_1e14_per_cm2": {"Ag": 5.44, "Ti": 1.81}, "method": "Learned potentials made this structure. NEP89 quenched the two films, and PET-MAD relaxed them, and then, with every mass set to 25 u, melted the middle of the stack at 5000 K, held it at 3200 K for 4.5 ps, cooled it to 1400 K in 9 ps and then to 100 K, and relaxed it. r²SCAN at 500 eV (PAW, Γ point, dipole correction) then relaxed it for up to 12 steps, towards 0.12 eV/Å. Atoms tagged 0 stayed where the potentials put them, and those tagged 2 moved as one body. The undoped stacks' and crystalline oxides' values were calculated beforehand in the DFT code, with the same PAW files. A threshold shift is the vacuum step of a blank, which is the same stack with a layer of HfO₂, less this stack's.", "check_against_measurements": "This method missed its check: for six elements, differences between mean shifts were 0.32 V off, where 0.25 was allowed and predicting no change gives 0.44. That supports a large change's direction, and not its size. The other quantities are unchecked. No measured shift was compared for Ag. Measured with Ti alone, in other stacks: about +0.25 V for 1 nm of its oxide (Maeng et al., Applied Physics Letters 96, 082905, 2010).", "limits": "There is no silicon channel, gate metal or fixed charge, and the layer was put at the interface by hand. The potentials have no explicit long-range electrostatics. PET-MAD's energies favour large dipoles more than r²SCAN's do, so it probably exaggerates differences between layers. The slab's free faces can set its gap. The melt's height is fixed by an assumed volume for each oxide, which the added thickness mostly repeats.", "note": "This is one small glass. Its step scatters from glass to glass by 0.6 to 1.2 V, depending on the layer, so only the mean of many is a prediction. A state's shares are as the DFT code divides it among the atoms, and another division would give other shares.", "zero_of_the_shifts": "The blank only adds HfO₂ to HfO₂, which should shift nothing, yet its vacuum step lies 0.26 ± 0.05 V from that of the stack with no layer, for an unknown cause. So the zero of these shifts is unsure by about that much, and those from the blank were mostly more negative than the measured ones.", "threshold_shift_of_all_cells_V": {"mean": -0.882, "standard_error": 0.079, "cells": 122, "mean_from_the_stack_with_no_layer": -0.603}, "r2SCAN": {"vacuum_step_hafnia_less_silica_eV": 1.21, "slab_gap_eV": 1.217, "highest_filled_state_shares": {"O": 0.56, "Si": 0.0, "Hf": 0.03, "Ag": 0.4, "Ti": 0.01}, "lowest_empty_state_shares": {"O": 0.36, "Si": 0.04, "Hf": 0.01, "Ag": 0.59, "Ti": 0.0}, "threshold_shift_V": -1.664, "largest_force_left_eV_per_angstrom": 0.043, "dopants": {"Ag": {"effective_coordination_number": 3.43, "oxygen_bond_angstrom": 2.362, "share_of_its_oxygens_on_Si": 0.57, "share_of_its_oxygens_on_Hf": 0.52}, "Ti": {"effective_coordination_number": 3.86, "oxygen_bond_angstrom": 1.869, "share_of_its_oxygens_on_Si": 0.2, "share_of_its_oxygens_on_Hf": 0.8}}, "Si_O_Si_bridges": 46, "oxygens_on_one_Si": 5, "O_O_bonds": 0}, "structure_from_the_learned_potentials": {"cell_angstrom": [10.5, 10.5, 29.0], "elements": "O O Si Si Si O O O Si O O Si O O Si O Si O Si Si O O O O O Si O Si O O O O Si O Si Si O O Si O O O O Si O O O O O O Si O O Si O O O O O O Si O Si O Si Si O O O Si Si O O O O O O O Hf O O Hf O Hf O Hf Hf O Hf O Hf Hf O O Hf O O O Hf O O O O O O Hf O O Hf O O Hf O O Hf O Hf O Hf O Hf Hf Hf O Hf O Hf O O O Hf O O O O O O O O O Hf O O Hf O O Ag O O Ag O O Ag Ti Ag Ti Ag Ag O", "tags": "111000111001100110111010000111100000001000100111101011110011111010111000221111211121221112211211222122211221112111112111122122111212121122111112111111111111111", "positions_angstrom": [[5.143, 8.864, 10.68], [9.695, 0.957, 10.755], [0.86, 6.586, 11.336], [5.177, 0.056, 7.11], [10.236, 8.836, 7.496], [8.065, 0.122, 8.809], [0.686, 4.687, 14.889], [1.876, 9.928, 10.461], [6.701, 1.159, 12.624], [1.141, 4.42, 7.889], [4.697, 5.555, 5.929], [10.488, 4.363, 13.447], [0.81, 0.263, 12.684], [2.021, 5.082, 5.525], [1.091, 3.98, 6.323], [0.851, 5.172, 12.296], [3.208, 7.47, 12.908], [6.965, 6.523, 7.073], [9.153, 10.143, 9.917], [4.846, 4.894, 9.722], [1.091, 6.237, 9.716], [5.476, 10.496, 8.673], [7.94, 6.96, 9.381], [4.266, 1.364, 6.711], [8.49, 2.088, 7.08], [3.159, 6.142, 6.055], [2.283, 10.496, 5.739], [5.234, 10.414, 10.244], [8.951, 4.819, 13.452], [1.59, 1.997, 10.774], [5.151, 6.36, 10.265], [9.384, 10.019, 6.7], [2.674, 8.983, 6.253], [4.204, 9.258, 6.83], [2.622, 1.268, 6.723], [8.585, 3.684, 6.736], [8.774, 4.814, 7.917], [2.877, 6.382, 7.642], [2.408, 0.849, 9.898], [6.706, 0.15, 6.504], [2.934, 7.616, 5.371], [1.292, 8.655, 7.084], [0.58, 8.158, 11.87], [8.154, 0.487, 7.231], [1.854, 2.555, 6.144], [8.557, 9.063, 10.956], [3.238, 4.634, 9.55], [2.77, 6.72, 14.234], [5.369, 3.821, 10.858], [9.471, 7.399, 7.303], [6.089, 3.507, 12.298], [7.084, 4.106, 6.146], [7.114, 7.195, 11.814], [0.347, 1.545, 11.789], [6.399, 0.498, 11.186], [4.815, 7.331, 12.772], [10.009, 3.853, 5.89], [5.543, 4.683, 8.293], [2.815, 9.058, 12.868], [9.602, 6.441, 11.205], [8.408, 7.452, 10.854], [6.161, 4.773, 13.246], [1.519, 9.457, 11.989], [2.164, 1.002, 8.283], [5.566, 7.462, 11.362], [2.068, 5.464, 8.706], [0.026, 2.806, 12.749], [3.94, 0.896, 10.42], [3.233, 5.306, 16.509], [8.352, 6.4, 7.935], [6.032, 5.204, 6.819], [10.206, 9.215, 9.076], [9.228, 3.291, 21.984], [1.722, 10.151, 21.366], [9.328, 1.589, 19.895], [5.349, 2.162, 13.012], [5.625, 8.434, 15.498], [6.864, 0.531, 18.976], [3.164, 8.552, 21.814], [9.216, 3.596, 17.99], [7.273, 4.537, 19.766], [9.201, 7.434, 16.957], [9.806, 8.635, 23.629], [5.761, 3.686, 20.824], [1.752, 1.556, 23.29], [2.933, 1.515, 21.628], [3.393, 4.437, 18.3], [4.886, 5.666, 20.837], [5.274, 1.298, 17.995], [3.982, 3.333, 21.78], [8.539, 1.372, 21.78], [2.22, 10.355, 18.996], [9.854, 8.11, 18.876], [6.663, 4.707, 22.525], [5.886, 10.246, 20.697], [6.173, 5.613, 15.92], [9.619, 6.985, 21.743], [7.065, 7.698, 23.555], [5.79, 6.571, 22.604], [7.613, 6.639, 18.116], [9.733, 10.126, 21.489], [1.357, 3.507, 21.491], [1.833, 8.603, 23.444], [6.592, 1.952, 21.254], [5.272, 8.3, 18.379], [0.479, 6.878, 23.204], [1.576, 6.767, 21.505], [1.86, 1.73, 19.86], [7.365, 4.599, 17.678], [2.404, 5.349, 19.698], [1.745, 4.982, 23.513], [4.752, 7.183, 16.82], [6.239, 3.005, 17.169], [1.346, 3.567, 17.925], [8.906, 10.072, 18.964], [2.392, 8.388, 19.765], [8.572, 5.195, 21.745], [3.363, 0.666, 17.411], [0.199, 3.106, 19.629], [4.621, 3.073, 19.12], [0.706, 6.777, 19.594], [2.876, 5.128, 21.805], [0.364, 3.34, 23.185], [5.114, 5.672, 18.276], [8.235, 8.494, 22.15], [9.748, 1.374, 23.472], [7.582, 5.899, 14.569], [10.116, 5.066, 20.139], [0.363, 10.454, 18.328], [7.232, 10.288, 22.148], [6.172, 6.996, 19.532], [9.769, 5.165, 23.525], [8.335, 9.418, 17.053], [5.249, 8.343, 21.367], [7.32, 6.768, 21.224], [4.26, 0.488, 19.682], [3.794, 6.718, 22.866], [4.16, 10.476, 22.052], [2.916, 7.922, 16.838], [7.567, 8.909, 20.077], [1.669, 6.744, 15.952], [6.099, 0.405, 16.318], [8.095, 7.707, 15.103], [0.54, 10.224, 23.078], [2.57, 6.735, 11.612], [7.482, 2.607, 12.135], [5.667, 2.525, 15.194], [0.221, 8.068, 15.731], [7.176, 0.191, 13.779], [8.832, 4.241, 10.963], [0.472, 6.16, 17.567], [8.773, 5.284, 16.146], [2.844, 4.041, 11.954], [10.443, 3.839, 16.612], [10.42, 10.358, 15.915], [6.961, 9.588, 15.519], [4.243, 4.831, 14.526], [1.975, 1.602, 16.19], [10.449, 2.271, 15.83]]}, "structure_after_r2SCAN": {"cell_angstrom": [10.5, 10.5, 29.0], "elements": "O O Si Si Si O O O Si O O Si O O Si O Si O Si Si O O O O O Si O Si O O O O Si O Si Si O O Si O O O O Si O O O O O O Si O O Si O O O O O O Si O Si O Si Si O O O Si Si O O O O O O O Hf O O Hf O Hf O Hf Hf O Hf O Hf Hf O O Hf O O O Hf O O O O O O Hf O O Hf O O Hf O O Hf O Hf O Hf O Hf Hf Hf O Hf O Hf O O O Hf O O O O O O O O O Hf O O Hf O O Ag O O Ag O O Ag Ti Ag Ti Ag Ag O", "tags": "111000111001100110111010000111100000001000100111101011110011111010111000221111211121221112211211222122211221112111112111122122111212121122111112111111111111111", "positions_angstrom": [[5.022, 8.725, 10.566], [9.668, 0.938, 10.717], [0.796, 6.572, 11.334], [5.177, 0.056, 7.11], [10.236, 8.836, 7.496], [8.065, 0.122, 8.809], [0.299, 4.667, 14.798], [1.819, 9.892, 10.444], [6.52, 0.978, 12.618], [1.141, 4.42, 7.889], [4.697, 5.555, 5.929], [10.214, 4.343, 13.325], [0.776, 0.257, 12.656], [2.021, 5.082, 5.525], [1.091, 3.98, 6.323], [0.687, 5.161, 12.268], [3.146, 7.434, 12.965], [6.965, 6.523, 7.073], [9.134, 10.122, 9.914], [4.809, 4.762, 9.712], [1.108, 6.255, 9.71], [5.476, 10.496, 8.673], [7.882, 6.976, 9.352], [4.266, 1.364, 6.711], [8.49, 2.088, 7.08], [3.159, 6.142, 6.055], [2.283, 10.496, 5.739], [5.168, 10.298, 10.221], [8.668, 4.777, 13.215], [1.559, 1.971, 10.758], [5.103, 6.187, 10.342], [9.384, 10.019, 6.7], [2.674, 8.983, 6.253], [4.204, 9.258, 6.83], [2.622, 1.268, 6.723], [8.585, 3.684, 6.736], [8.774, 4.814, 7.917], [2.877, 6.382, 7.642], [2.369, 0.812, 9.902], [6.706, 0.15, 6.504], [2.934, 7.616, 5.371], [1.292, 8.655, 7.084], [0.542, 8.142, 11.886], [8.154, 0.487, 7.231], [1.854, 2.555, 6.144], [8.514, 9.055, 10.943], [3.198, 4.569, 9.522], [2.667, 6.747, 14.31], [5.359, 3.568, 10.676], [9.471, 7.399, 7.303], [5.89, 3.282, 12.203], [7.084, 4.106, 6.146], [7.043, 7.168, 11.775], [0.297, 1.53, 11.756], [6.353, 0.31, 11.162], [4.75, 7.278, 12.768], [10.009, 3.853, 5.89], [5.543, 4.683, 8.293], [2.79, 9.034, 12.841], [9.562, 6.47, 11.12], [8.344, 7.452, 10.838], [5.819, 4.604, 13.058], [1.484, 9.439, 11.985], [2.164, 1.002, 8.283], [5.478, 7.376, 11.348], [2.068, 5.464, 8.706], [-0.116, 2.796, 12.651], [3.897, 0.799, 10.411], [2.669, 5.124, 16.347], [8.352, 6.4, 7.935], [6.032, 5.204, 6.819], [10.206, 9.215, 9.076], [8.644, 3.053, 21.782], [1.138, 9.914, 21.164], [8.762, 1.356, 19.696], [5.099, 1.936, 12.843], [5.074, 8.285, 15.34], [6.281, 0.318, 18.816], [2.581, 8.314, 21.612], [8.664, 3.372, 17.793], [6.687, 4.292, 19.555], [8.676, 7.243, 16.816], [9.223, 8.397, 23.427], [5.188, 3.452, 20.66], [1.169, 1.319, 23.088], [2.35, 1.277, 21.426], [2.868, 4.245, 18.121], [4.304, 5.429, 20.624], [4.688, 1.087, 17.835], [3.398, 3.096, 21.578], [7.955, 1.134, 21.578], [1.645, 10.108, 18.784], [9.303, 7.905, 18.717], [6.079, 4.47, 22.323], [5.292, 10.01, 20.516], [5.674, 5.46, 15.704], [9.035, 6.747, 21.541], [6.481, 7.46, 23.354], [5.206, 6.334, 22.402], [7.094, 6.411, 17.93], [9.149, 9.889, 21.287], [0.774, 3.269, 21.289], [1.25, 8.365, 23.242], [6.009, 1.724, 21.083], [4.75, 8.114, 18.164], [-0.105, 6.64, 23.002], [0.992, 6.529, 21.304], [1.267, 1.482, 19.65], [6.82, 4.387, 17.499], [1.841, 5.126, 19.496], [1.161, 4.744, 23.312], [4.161, 7.031, 16.624], [5.646, 2.826, 16.964], [0.798, 3.376, 17.748], [8.349, 9.86, 18.829], [1.81, 8.154, 19.581], [7.988, 4.957, 21.543], [2.791, 0.471, 17.195], [-0.355, 2.866, 19.437], [4.048, 2.845, 18.933], [0.14, 6.545, 19.421], [2.292, 4.89, 21.603], [-0.219, 3.102, 22.983], [4.572, 5.488, 18.051], [7.651, 8.257, 21.948], [9.165, 1.137, 23.27], [7.138, 5.729, 14.413], [9.549, 4.834, 19.94], [-0.207, 10.23, 18.091], [6.648, 10.05, 21.946], [5.612, 6.791, 19.336], [9.185, 4.928, 23.323], [7.797, 9.22, 16.91], [4.665, 8.105, 21.165], [6.737, 6.53, 21.022], [3.656, 0.25, 19.483], [3.211, 6.48, 22.664], [3.576, 10.238, 21.85], [2.316, 7.754, 16.808], [6.977, 8.662, 19.872], [1.148, 6.594, 15.793], [5.565, 0.228, 16.17], [7.554, 7.532, 14.973], [-0.043, 9.987, 22.876], [2.496, 6.659, 11.686], [7.314, 2.421, 12.216], [5.12, 2.214, 15.025], [-0.325, 7.867, 15.523], [6.898, -0.008, 13.78], [8.535, 4.264, 10.93], [-0.081, 5.971, 17.367], [8.271, 5.066, 15.949], [2.708, 4.072, 11.992], [9.913, 3.711, 16.459], [9.894, 10.194, 15.705], [6.457, 9.381, 15.44], [3.853, 4.562, 14.5], [1.434, 1.472, 15.992], [9.94, 2.207, 15.557]]}, "run_times": ["melt and quench of 2 cells with the learned potential PET-MAD, 64 runs (159 atoms): 2,038 to 5,096 s each on 4 vCPUs (AMD EPYC, Intel Xeon).", "r²SCAN relaxation, 122 runs (159 atoms): 91 to 1,051 s each on 16 vCPUs (AMD EPYC, Intel Xeon).", "HSE06 single point, 4 runs (159 atoms): 439 to 852 s each on 16 vCPUs (AMD EPYC, Intel Xeon)."]}